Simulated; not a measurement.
{"material": "amorphous Al₆₀La₄₀ oxide", "nominal_atomic_percent": {"Al": 24.0, "La": 16.0, "O": 60.0}, "how_its_cells_were_made": "The learned potential PET-MAD-S 1.6 cooled 6 melts of about 100 atoms (starting temperature 3500 to 3800 K) at 76 to 83 K/ps, with its pressure corrected to DFT's, to 45% of their starting temperature, and then to 300 K in a few ps. VASP, in r²SCAN+rVV10 without spin, then relaxed each glass's atoms and volume at 0 K. Springs kept the hot anions from pairing. So fast a quench leaves more disorder than a real glass has, and the composition may really crystallise or unmix.", "cell": "Number 4 of 6. One cell's values scatter about the glass's.", "atoms_in_the_cell": {"Al": 24, "La": 16, "O": 60}, "structure": {"method": "A learned potential's quench, last relaxed in r²SCAN+rVV10 by our DFT code.", "cubic_cell_side_angstrom": 11.183, "positions_angstrom": {"Al": [[10.48, 0.39, 1.32], [10.63, 9.71, 8.73], [1.81, 6.99, 2.27], [3.69, 3.96, 5.79], [5.21, 10.58, 0.01], [4.51, 2.06, 11.09], [4.35, 2.3, 3.07], [6.17, 10.11, 5.68], [4.67, 4.34, 9.56], [9.1, 3.19, 8.23], [3.24, 10.96, 5.07], [0.93, 8.11, 10.91], [8.6, 5.73, 5.76], [6.01, 5.22, 1.18], [2.44, 6.55, 8.72], [0.94, 0.95, 6.98], [11.15, 7.39, 6.72], [0.27, 1.9, 9.88], [3.57, 5.39, 3.42], [7.44, 5.49, 8.55], [8.0, 8.34, 4.26], [8.24, 8.24, 7.34], [10.7, 1.92, 3.96], [2.44, 3.17, 8.69]], "La": [[8.13, 2.98, 0.25], [3.07, 7.94, 5.63], [10.9, 5.26, 9.85], [8.68, 8.47, 0.43], [7.45, 0.16, 9.29], [1.27, 3.28, 1.51], [7.15, 0.32, 2.76], [2.72, 10.91, 1.79], [3.07, 10.47, 8.8], [9.09, 0.25, 6.05], [0.59, 4.33, 5.82], [0.08, 9.19, 3.57], [6.98, 2.98, 5.29], [5.46, 7.89, 9.63], [9.61, 5.46, 2.62], [5.21, 8.15, 2.12]], "O": [[2.37, 0.1, 6.54], [9.17, 9.95, 9.64], [3.62, 0.95, 3.87], [5.24, 3.69, 6.39], [10.23, 9.86, 1.49], [6.12, 1.25, 11.04], [7.91, 7.37, 5.79], [9.73, 2.11, 9.6], [1.79, 6.71, 10.32], [11.18, 3.57, 3.56], [6.09, 2.31, 3.04], [8.48, 4.42, 9.49], [8.01, 4.76, 7.06], [0.9, 8.42, 5.74], [5.13, 5.6, 2.63], [8.9, 1.11, 1.29], [6.77, 0.47, 5.2], [5.78, 5.48, 8.94], [8.35, 4.73, 4.4], [4.22, 8.99, 0.08], [1.47, 1.52, 8.59], [4.47, 9.96, 5.94], [10.0, 8.39, 7.62], [2.43, 3.28, 6.87], [3.66, 0.4, 10.85], [0.27, 6.96, 3.07], [7.73, 7.23, 8.66], [2.28, 5.28, 2.11], [0.92, 9.36, 9.63], [0.29, 0.84, 2.78], [4.02, 2.67, 9.44], [3.63, 3.62, 3.98], [5.06, 10.66, 1.88], [7.67, 4.77, 1.44], [5.29, 3.98, 0.04], [1.63, 8.49, 1.32], [6.43, 9.12, 4.19], [1.25, 3.42, 10.11], [6.13, 6.84, 0.43], [9.18, 9.6, 4.59], [9.01, 1.58, 4.16], [3.26, 7.27, 3.29], [5.34, 10.34, 9.21], [10.53, 7.3, 10.97], [2.42, 9.82, 3.99], [3.05, 5.56, 5.27], [8.31, 7.6, 2.73], [10.42, 4.19, 0.74], [10.91, 11.01, 7.6], [3.46, 7.89, 8.18], [7.33, 9.73, 7.05], [1.03, 6.36, 7.67], [10.64, 3.85, 7.73], [3.15, 4.93, 8.86], [0.09, 1.7, 5.64], [3.58, 2.26, 1.46], [6.85, 9.78, 0.1], [10.28, 6.19, 5.79], [0.51, 1.02, 0.19], [8.1, 1.95, 7.47]]}}, "density": {"method": "The volume that VASP's r²SCAN+rVV10 gave after the learned potential's quench.", "known_error": "It was 4% from the measured density (root mean square) in 45 oxide glasses and dense films.", "g_per_cm3": 4.55}, "thermal_conductivity": {"method": "Calculated by the harmonic theory of Allen and Feldman, in r²SCAN+rVV10 without spin, by our plane-wave PAW DFT code. That relaxed the cell's atoms again at its volume, to 0.003 eV/Å, and found its force constants by perturbation theory, at 500 eV and Γ. They were interpolated to 4×4×4 wavevectors, with the long-ranged forces of the Born charges. A mode's diffusivity sums its couplings to the others by the heat flux, and we gave that sum's delta function a Gaussian's standard deviation of 1.2 meV, which is four spacings of the lower half of the modes. The modes have Bose–Einstein statistics, and the structure is frozen at every temperature. Anharmonicity, the long free paths of sound waves, any electrons' heat and a film's interfaces are left out.", "known_error": "It usually reads low, and it failed its check on films. For about 55 bulk oxide glasses at room temperature, it gave a median 0.8 of the measured value, and 0.65 to 1.1 for eight in ten. About a quarter of those were measured as diffusivities, which we multiplied by our own heat capacities. For 19 oxide and nitride films the median was 0.8 too, but that range was 0.5 to 1.6, and it predicted the changes between one laboratory's films no better than assuming none. In–Zn and In–Ga–Zn oxides read 0.45 to 0.75, and no oxide of Hf or Zr could be checked. Other temperatures are nearly unchecked, and the cold values can be much lower still, as Si₃N₄'s was at 100 K.", "at_300_k_w_per_m_k": 0.819, "along_x_y_and_z_at_300_k_w_per_m_k": [0.801, 0.81, 0.847], "by_temperature_w_per_m_k": {"100 K": 0.392, "150 K": 0.555, "200 K": 0.673, "250 K": 0.758, "300 K": 0.819, "400 K": 0.896, "500 K": 0.939, "600 K": 0.966}}, "dielectric_response": {"method": "Perturbation theory in r²SCAN+rVV10 by our DFT code, on a shifted 2×2×2 mesh, with the ions' part from the harmonic modes at Γ. One soft mode can dominate that part in a cell.", "known_error": "These weren't themselves checked against measurements. In 356 oxide cells both constants were a median 2% above those of a method in VASP, whose static constant erred by about 25% against measured oxides. That one was 1.6 to 1.8 times too high for five of nine films with much La or Zr, and only 0.4 to 0.6 of the four highest measured constants, those of Nb₂O₅, SrTa₂O₆, LaLuO₃ and a bismuth borate.", "electronic_dielectric_constant": 3.34, "static_dielectric_constant": 14.4, "mean_born_charges_e": {"Al": 2.66, "La": 3.94, "O": -2.11}}, "run_times": ["r²SCAN+rVV10 relaxation, perturbation theory with a field and Allen–Feldman sums in our DFT code (100 atoms): 428 s on 16 vCPUs (AMD EPYC)."]}